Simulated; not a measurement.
{"formula": "Y3ScO", "space_group": "Pm-3m", "property": "relaxed structure and formation energy", "method": {"name": "r²SCAN", "program": "dft", "known_error": "On compounds other than oxides and halides in our tests, it missed measured formation enthalpies by 0.06 eV per atom and volumes by 1.6% on average. Its competing phases and elements may have used one too. Put on one zero, their energies agreed within 0.13 meV per atom in nine of ten, but about one magnetic run in fifty ended in another state."}, "notes": ["A learned potential took the relaxation's first steps, and DFT finished it. No distortion of lower symmetry was looked for, except any that an order of spins or orbitals brings, so the crystal may be unstable against one.", "The hull is built from a list of measured and predicted phases of these elements, in the same method. Most of those were relaxed by a learned potential and then loosely by DFT, which in a few left the potential's cell as it was.", "In our tests the cohesive energies of 22 transition metals missed by 0.4 eV per atom on average, and a compound carries its elements' errors in proportion.", "The states at the Fermi level are averaged over about 0.1 eV.", "The formation energy is relative to hcp Y (ferromagnetic in r²SCAN, unlike the real metal; the moments lower it by about 40 meV per atom), hcp Sc (ferromagnetic in r²SCAN, unlike the real metal; the moments lower it by about 40 meV per atom) and O₂ molecules.", "Our list of phases has no other structure of this formula, so none was compared.", "r²SCAN can give a metal moments that are too large, or that the real one lacks, and can choose the wrong order."], "caution": "Some of these results are doubtful; see the notes after them.", "structure": {"cell": {"a": 4.896}, "sites": [["Y", "3c", 0, 0.5, 0.5], ["Sc", "1a", 0, 0, 0], ["O", "1b", 0.5, 0.5, 0.5]], "relaxed_in": "r²SCAN", "before_relaxation": {"source": "a calculated one from the Alexandria database", "space_group": "Pm-3m", "cell": {"a": 4.884}, "sites": [["Y", "3c", 0, 0.5, 0.5], ["Sc", "1a", 0, 0, 0], ["O", "1b", 0.5, 0.5, 0.5]]}}, "values": {"formation_energy_eV_per_atom": -1.194, "energy_above_hull_meV_per_atom": 97, "cohesive_energy_eV_per_atom": 5.04, "band_gap_eV": 0.0, "states_at_fermi_level_per_eV_per_atom": 0.87, "unenhanced_sommerfeld_coefficient_mJ_per_K2_per_mol_of_atoms": 2.05, "density_g_per_cm3": 4.64, "volume_Å3_per_atom": 23.48, "magnetic_order": "antiferromagnetic", "kind_of_order_is_decided_in_this_method": true, "net_moment_μB_per_formula_unit": 0.0, "dimensions_of_bonding": 3, "is_polar": false, "nearest_neighbours_Å": {"Y–O": 2.45, "Y–Sc": 3.46}, "neighbours": {"Y": "2 O at 2.45 Å (180° apart), 8 Y at 3.46 Å and 4 Sc at 3.46 Å", "Sc": "12 Y at 3.46 Å [cuboctahedron]", "O": "6 Y at 2.45 Å [OY₆ octahedron]"}, "lowest_mixture_of_other_formulas": [{"formula": "Y", "share_of_atoms": 0.5}, {"formula": "Y3ScO6", "space_group": "R-3", "share_of_atoms": 0.333, "formation_energy_eV_per_atom": -3.873, "structure_is_by_analogy": true}, {"formula": "Sc", "share_of_atoms": 0.167}], "energy_above_that_mixture_meV_per_atom": 97}, "notes_on_the_results": {"notes": ["The relaxed crystal is itself among the listed phases, one from Alexandria.", "In its magnetic order, a distortion strains the crystal by up to 1.4%, which is averaged out in the structure that is given."]}, "run_times": {"relaxation_and_ground_state": ["The learned potential PET-MAD, first guess at the structure, which DFT may not use (5 atoms): 12 s on 4 vCPUs (Intel Xeon).", "r²SCAN single point, 10 runs: from 5 s (5 atoms, 5×5×5 k-mesh, spin-polarised) to 22 s (10 atoms, 216 k-points, spin-polarised, light settings) on 4 vCPUs (AMD EPYC), summing to 1.8 min.", "r²SCAN single point (10 atoms, 384 k-points, spin-polarised): 16 s on 16 vCPUs (AMD EPYC).", "r²SCAN relaxation, 2 runs (5 atoms, 500 k-points, spin-polarised, 5 steps): 17 to 18 s each on 4 vCPUs (AMD EPYC).", "r²SCAN relaxation (10 atoms, 192 k-points, spin-polarised, 5 steps): 15 s on 16 vCPUs (AMD EPYC).", "r²SCAN single point (10 atoms, 250 k-points, spin-polarised, light settings): 22 s on 4 vCPUs (AMD EPYC).", "r²SCAN single point with band energies (10 atoms, 384 k-points, bands at 121 k-points, spin-polarised): 29 s on 16 vCPUs (AMD EPYC).", "Together these used 28 vCPU-minutes."]}}